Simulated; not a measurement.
{"formula": "MgIn2TiO6", "space_group": "R3", "property": "Raman spectrum", "method": {"name": "harmonic modes at Γ, from force constants, Born charges and Raman tensors by perturbation theory in r²SCAN, with Placzek's formula for a powder's areas at 532 nm and 300 K, off resonance", "program": "The DFT code, with our own scripts for the modes, their symmetries and their areas", "known_error": "In our tests on 40 insulators, half of 110 measured Raman lines were met within 1.4%, and nine in ten within 7%; the line of largest area was the one that is measured strongest in 8 of 10 crystals (whose spectra we took from memory), and no efficiency was set against a measured one."}, "notes": ["Strongest means of largest area. Widths aren't calculated, and a narrow line may stand taller.", "Only a few kinds of bond are examined in naming a mode's motion, so it may also stretch others.", "Stability away from Γ wasn't calculated.", "The remaining notes are on the crystal's structure and ground state.", "In a wide-gap oxide of Ti, V, Nb, Ta, Mo or W, the gap in r²SCAN is typically 0 to 15% below the measured edge of absorption, by our tests."], "caution": "Some of these results are doubtful; see the notes after them.", "structure": {"cell": {"a": 5.292, "c": 14.084}, "sites": [["Mg", "3a", 0, 0, 0], ["In", "3a", 0, 0, 0.2188], ["In", "3a", 0, 0, 0.7144], ["Ti", "3a", 0, 0, 0.502], ["O", "9b", 0.0045, 0.3776, 0.772], ["O", "9b", 0.0237, 0.7215, 0.6011]], "relaxed_in": "r²SCAN", "starting_structure": "a calculated one from the Alexandria database"}, "values": {"lines_allowed_by_symmetry": 18, "strongest_line_cm-1": 262, "strongest_line_percent_of_area": 15, "strongest_line_efficiency_1e-9_per_cm_per_sr": 110, "total_efficiency_1e-9_per_cm_per_sr": 730, "lines": [{"frequency_cm-1": 136, "symmetry": "A", "area_percent_of_strongest": 16, "kinetic_energy_and_motion": "In 85%"}, {"frequency_cm-1": 176, "symmetry": "E", "area_percent_of_strongest": 40, "kinetic_energy_and_motion": "In 87%"}, {"frequency_cm-1": 215, "symmetry": "A", "area_percent_of_strongest": 46, "kinetic_energy_and_motion": "In 44%, O 35%"}, {"frequency_cm-1": 237, "symmetry": "E", "area_percent_of_strongest": 91, "kinetic_energy_and_motion": "O 43%, In 29%, Ti 24%"}, {"frequency_cm-1": 262, "symmetry": "E", "area_percent_of_strongest": 100, "kinetic_energy_and_motion": "O 73%"}, {"frequency_cm-1": 280, "symmetry": "A", "area_percent_of_strongest": 88, "kinetic_energy_and_motion": "Mg 56%, O 37%; stretches Mg–O"}, {"frequency_cm-1": 307, "symmetry": "E", "area_percent_of_strongest": 57, "kinetic_energy_and_motion": "Mg 49%, O 39%; stretches Mg–O"}, {"frequency_cm-1": 329, "symmetry": "E", "area_percent_of_strongest": 23, "kinetic_energy_and_motion": "O 73%"}, {"frequency_cm-1": 370, "symmetry": "A", "area_percent_of_strongest": 26, "kinetic_energy_and_motion": "Ti 51%, Mg 22%, O 19%"}, {"frequency_cm-1": 398, "symmetry": "A", "area_percent_of_strongest": 10, "kinetic_energy_and_motion": "O 95%"}, {"frequency_cm-1": 407, "symmetry": "E", "area_percent_of_strongest": 40, "kinetic_energy_and_motion": "O 79%"}, {"frequency_cm-1": 452, "symmetry": "E", "area_percent_of_strongest": 18, "kinetic_energy_and_motion": "O 79%"}, {"frequency_cm-1": 456, "symmetry": "A", "area_percent_of_strongest": 25, "kinetic_energy_and_motion": "O 97%"}, {"frequency_cm-1": 495, "symmetry": "A", "area_percent_of_strongest": 8, "kinetic_energy_and_motion": "O 94%; stretches Ti–O and Mg–O"}, {"frequency_cm-1": 510, "symmetry": "E", "area_percent_of_strongest": 26, "kinetic_energy_and_motion": "O 86%; stretches Ti–O"}, {"frequency_cm-1": 593, "symmetry": "A", "area_percent_of_strongest": 2, "kinetic_energy_and_motion": "O 100%"}, {"frequency_cm-1": 595, "symmetry": "E", "area_percent_of_strongest": 8, "kinetic_energy_and_motion": "O 96%"}, {"frequency_cm-1": 676, "symmetry": "A", "area_percent_of_strongest": 56, "kinetic_energy_and_motion": "O 98%; stretches Ti–O"}], "optical_modes_by_where_symmetry_allows_them": {"Raman and infrared": "9A + 9E"}, "mean_electronic_permittivity": 4.54}, "ground_state": {"method": "r²SCAN", "program": "dft", "energy_above_hull_meV_per_atom": 54, "magnetic_order": "none"}, "notes_on_the_results": {"notes": ["The line at 237 cm⁻¹ is 91% as strong as the strongest, so a small error could make them change places.", "For the three strongest lines, the sites with at least 15% of the kinetic energy are: O1 (57%) and O2 (16%) in the E line at 262 cm⁻¹; O1 (32%), Ti (24%) and In1 (21%) in the E line at 237 cm⁻¹; Mg (56%), O1 (19%) and O2 (18%) in the A line at 280 cm⁻¹. An element's sites are numbered in the structure's order.", "Polar modes are given at their transverse frequencies, with only the Raman area that is scattered within about 15 cm⁻¹ of those. Their longitudinal and oblique waves scatter at other frequencies, up to 707 cm⁻¹, and are left out of the lines, the total and the shares."]}, "run_times": {"this_property": ["r²SCAN DFPT Γ-point phonons, permittivity and Born charges with their ground state (10 atoms, 98 k-points, further k-points of its own for the field's response): 13 s on 16 vCPUs (Intel Xeon).", "r²SCAN DFPT Raman tensors and χ⁽²⁾ with their ground state (10 atoms, 3×3×3 k-mesh, 4×4×4 k-mesh for the density and further k-points of its own for the field's response): 34 s on 16 vCPUs (Intel Xeon).", "Together these used 13 vCPU-minutes."]}}